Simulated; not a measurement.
{"formula": "NdRhO3", "space_group": "Pnma", "property": "band gap", "method": {"name": "HSE06, without phonons or spin–orbit coupling", "program": "our DFT code"}, "notes": ["Real 4f levels can lie within the gap, and absorb light below it.", "The remaining notes are on the crystal's structure and ground state.", "Nd is calculated as trivalent, with its 4f electrons held in the core, so their moment and levels are left out. Its PAW file is pslibrary's, regenerated with an added f projector that was set by agreement with VASP."], "values": {"band_gap_eV": 2.27, "gap_type": "direct", "valence_top_at": "Γ", "conduction_bottom_at": "Γ", "least_direct_gap_eV": 2.27}, "structure": {"cell": {"a": 5.825, "b": 7.792, "c": 5.367}, "sites": [["Nd", "4c", 0.0759, 0.25, 0.4755], ["Rh", "4a", 0, 0, 0], ["O", "4c", 0.4667, 0.25, 0.6086], ["O", "8d", 0.1965, 0.5525, 0.6859]], "relaxed_in": "r²SCAN", "starting_structure": "a measured one from the Crystallography Open Database"}, "ground_state": {"method": "r²SCAN", "program": "our DFT code", "energy_above_hull_meV_per_atom": 0, "band_gap_eV": 0.91, "magnetic_order_without_4f_moments": "none"}, "notes_on_the_results": {"on_the_method": {"known_error": "In our tests on 13 compounds of Ru, Rh or Os without moments, to which it gave under 2.3 eV, HSE06's gap was always wider than the measured one, by 0.35 eV on average."}}, "run_times": {"this_property": ["Our DFT code, HSE06 single point with band energies (20 atoms, 64 k-points, bands at 1 k-point): 2.4 min on 16 vCPUs (AMD EPYC)."]}}